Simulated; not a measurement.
{"formula": "Co4Zn", "space_group": "I4/m", "property": "magnetic ground state among collinear orders", "method": {"name": "r²SCAN", "program": "dft", "known_error": "On metals of V to Ni other than oxides and halides in our tests, it told rightly whether a magnet has a net moment or is an antiferromagnet in 82 of 96, made strong magnets' net moments 14% too large on average, and gave moments to 13 of 22 that have no magnetic order. Its competing phases and elements may have used any of our builds. Put on one zero, their energies agreed within 0.13 meV per atom in nine of ten, but about one magnetic run in fifty ended in another state."}, "notes": ["The moments are spins alone, and a site's is that within a sphere whose radius is about 0.4 of its atom's shortest bond.", "Moments that are too large can reverse the polarisation's sign, as they do in iron.", "r²SCAN puts the magnetic metals Cr, Fe and Co too low in energy beside many of their compounds, so one that has been made can seem unstable, most of all where that element is among its competing phases.", "In our tests r²SCAN made most magnetic metals' net moments too large, a few by over half. A weak moment can be several times too large, and even a large one may not be real."], "caution": "Some of these results are doubtful; see the notes after them.", "structure": {"cell": {"a": 5.626, "c": 3.556}, "sites": [["Co", "8h", 0.1973, 0.4052, 0], ["Zn", "2a", 0, 0, 0]], "relaxed_in": "r²SCAN", "starting_structure": "a calculated one from the Alexandria database"}, "values": {"magnetic_order": "ferromagnetic", "kind_of_order_is_decided_in_this_method": true, "net_moment_μB_per_formula_unit": 6.95, "magnetisation_T": 1.44, "site_moments_μB": {"Co": 1.86, "Zn": -0.05}, "spin_polarisation_at_fermi_level_percent": -54, "list_of_orders": [{"order": "parallel spins", "energy_meV_per_magnetic_atom": 0}, {"order": "spins opposed in none of the Co–Co pairs at 2.46 Å, half at 2.49 Å, none at 2.52 Å and half at 2.56 Å", "energy_meV_per_magnetic_atom": 156}, {"order": "spins opposed in all of the Co–Co pairs at 2.46 Å, half at 2.49 Å, none at 2.52 Å and half at 2.56 Å", "energy_meV_per_magnetic_atom": 180}, {"order": "spins opposed in none of the Co–Co pairs at 2.46 Å, none at 2.49 Å, all at 2.52 Å and all at 2.56 Å", "energy_meV_per_magnetic_atom": 210}]}, "ground_state": {"method": "r²SCAN", "program": "dft", "energy_above_hull_meV_per_atom": 63}, "notes_on_the_results": {"notes": ["By their coarse meshes of k-points, the list's energies can be several meV off.", "The polarisation is averaged over about 0.1 eV, and is negative since it favours the minority spin.", "This is the lowest state found from 11 collinear starts. The list's distances and energies, per Co, are from rougher runs with fewer k-points, on the structure relaxed from parallel spins. With the two compared states relaxed and with the full k-points, the best other state of short period (spins opposed in all of the pairs at 2.46 Å, half at 2.49 Å, none at 2.52 Å and half at 2.56 Å) lies 160 meV per Co higher. An order that turns over less often, as with two layers up and two down, or unevenly, as with one spin in four, lies closer to parallel spins, at +133 meV per Co with the full k-points, but isn't counted as the best other state. The list leaves out further states, from +218 up."]}}